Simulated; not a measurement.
{"formula": "BaLaMgNbO6", "space_group": "F-43m", "property": "effective masses", "method": {"name": "r²SCAN without spin–orbit coupling or phonons, as the bare bands' conductivity masses, averaged over each edge's carriers at 300 K", "program": "The DFT code and BoltzTraP2 26.3.1", "known_error": "In our tests against HSE06 with spin–orbit coupling, r²SCAN's mean masses were 8% off for the electrons of 12 semiconductors and 13% off for the holes of nine, which were mostly too light."}, "notes": ["The distance to the next band is the least at one k-point, among the states within 0.1 eV of the edge.", "The remaining notes are on the crystal's structure and ground state.", "In a wide-gap oxide of Ti, V, Nb, Ta, Mo or W, the gap in r²SCAN is typically 0 to 15% below the measured edge of absorption, by our tests."], "caution": "Some of these results are doubtful; see the notes after them.", "values": {"electron_mass_mₑ": 2.6, "electron_density_of_states_mass_mₑ": 5.9, "effective_density_of_conduction_states_at_300_K_per_cm3": 3.6e+20, "conduction_bottom_at": "X", "distance_to_the_next_conduction_band_eV": 0.21, "hole_mass_mₑ": 2.1, "hole_density_of_states_mass_mₑ": 7.4, "effective_density_of_valence_states_at_300_K_per_cm3": 5e+20, "valence_top_at": "Γ", "distance_to_the_next_valence_band_eV": 0.0}, "structure": {"cell": {"a": 8.046}, "sites": [["Ba", "4a", 0, 0, 0], ["La", "4b", 0.5, 0.5, 0.5], ["Mg", "4c", 0.25, 0.25, 0.25], ["Nb", "4d", 0.75, 0.75, 0.75], ["O", "24g", 0.5042, 0.25, 0.25]], "relaxed_in": "r²SCAN", "starting_structure": "a calculated one from the Alexandria database"}, "ground_state": {"method": "r²SCAN", "program": "dft", "energy_above_hull_meV_per_atom": 61, "magnetic_order": "none"}, "notes_on_the_results": {"notes": ["Three bands meet at the valence top, to within 5 meV.", "HSE06 puts the conduction bottom at Γ, so the electrons' masses may differ from these."]}, "run_times": {"this_property": ["r²SCAN single point with band energies, 3 runs (10 atoms, 4×4×4 k-mesh): from 8 s (bands at 22 k-points) to 27 s (bands at 129 k-points) on 4 vCPUs (AMD EPYC), summing to 52 s.", "r²SCAN single point with band energies, 2 runs (10 atoms, 4×4×4 k-mesh, bands at 320 k-points): 19 to 20 s each on 16 vCPUs.", "BoltzTraP2, band interpolation and Boltzmann transport (10 atoms, 13 bands, 297 irreducible k-points): 13 s on 4 vCPUs (AMD EPYC).", "Together these used 15 vCPU-minutes."]}}